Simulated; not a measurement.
{"formula": "MgGa2H2F6", "space_group": "P-3m1", "property": "refractive index and optical absorption", "method": {"name": "r²SCAN+rVV10 by independent particles, moved to HSE06's gap, without excitons, local fields, phonons or spin–orbit coupling", "program": "dft", "known_error": "In our tests on 54 crystals with direct gaps over 1.2 eV, it missed the refractive index measured below the gap by 3% on average, while Abbe numbers were about a quarter too high, and absorption near the edge was often only half the measured."}, "notes": ["Local fields would lower the index and the absorption most for light polarised perpendicular to its layers. In our tests on four layered semiconductors, that index less the one within the layers was 0.2 to 0.6 too high, so a large birefringence may be half the real one, and a small one many times too small or of the wrong sign.", "The onsets rest on HSE06's gap, which is too narrow in such halides, and leave out excitons, which lower a real edge and so take back part of that error. In our tests on five, that gap lay from 1.5 eV under the measured edge of absorption to 0.3 above it.", "Coordinates of k are in the reciprocal axes of the conventional cell.", "The remaining notes are on the crystal's structure and ground state.", "The gap of a halide in r²SCAN+rVV10 is typically 25 to 35% too narrow, by our tests."], "structure": {"cell": {"a": 5.585, "c": 5.748}, "sites": [["Mg", "1a", 0, 0, 0], ["Ga", "2d", "1/3", "2/3", 0.3383], ["H", "2d", "1/3", "2/3", 0.6032], ["F", "6i", 0.1662, 0.8338, 0.1977]], "relaxed_in": "r²SCAN+rVV10", "starting_structure": "a calculated one, made by putting other elements into a structure from the Materials Project or the Crystallography Open Database and relaxing it with the learned potential PET-OMat"}, "values": {"refractive_index_at_long_wavelengths": 1.42, "electronic_permittivity": 2.01, "refractive_index_at_589_nm": 1.43, "refractive_index_at_589_nm_by_polarisation": {"across c": 1.42, "along c": 1.44}, "birefringence_at_long_wavelengths": 0.013, "birefringence_at_589_nm": 0.014, "abbe_number": 64, "onset_of_direct_absorption_at_1_per_μm_eV": 7.81, "onset_above_band_gap_eV": 0.18, "onset_of_direct_absorption_at_10_per_μm_eV": 8.46, "direct_absorption_at_589_nm_per_μm": 0, "efficiency_of_an_ideal_solar_cell_0.5_μm_thick_by_direct_absorption_percent": 0.0}, "ground_state": {"method": "r²SCAN+rVV10", "program": "dft", "energy_above_hull_meV_per_atom": 81, "magnetic_order": "none"}, "notes_on_the_results": {"notes": ["Every transition is moved up by 1.05 eV, which makes the least direct gap 7.80 eV, as in HSE06. The band gap in HSE06 is 7.64 eV, and without phonons nothing is absorbed between the two.", "The transition across r²SCAN+rVV10's least direct gap, at a point near k = (0, 0, 0.45), is allowed: its Kane energy 2|p|²/m is 1.24 eV, as a mean over polarisations (0.00 across c and 3.7 along c). Another strong transition lies only 0.10 eV higher, and isn't counted.", "Some polarisation reaches 1 per μm at 7.80 eV, and at 8.26 eV all of them do, a spread of 0.46 eV. By axis, it is first reached at 8.26 eV across c and 7.80 eV along c.", "Up to 15 eV, the mean ε₂, smoothed by 0.1 eV, has peaks of 3.0 at 9.7 eV, 1.5 at 12.0 eV and 1.2 at 12.9 eV."]}, "run_times": {"this_property": ["HSE06 single point with band energies (11 atoms, 48 k-points, bands at 2 k-points): 16 s on 16 vCPUs (Intel Xeon).", "r²SCAN+rVV10 single point with independent-particle optics (11 atoms, 5×5×5 k-mesh, 79 bands, k·p interpolation between the k-points): 27 s on 4 vCPUs (Intel Xeon).", "r²SCAN+rVV10 single point with independent-particle optics (11 atoms, 5×5×5 k-mesh, 1 k-point for the optics, 26 empty bands): 12 s on 4 vCPUs (Intel Xeon).", "Together these used 6.9 vCPU-minutes."]}}